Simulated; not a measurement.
{"title": "Diffusion of Cd through ε-TaN, by Ta vacancies", "series": ["Cd in conducting nitrides, on a metal's site", "Guests in ε-TaN, on the Ta site"], "method": "Plane-wave PAW DFT in our DFT code, in a neutral periodic cell of the ideal crystal, of fixed size, at 0 K, with no zero-point energy or spin–orbit coupling. The learned potential PET-OMat-S 1.0 proposed starting structures, and gives none of the values. r²SCAN relaxed them with quicker settings: a 2×2×2 k-mesh, a smearing of 0.2 eV, coarser grids, larger cores for a host's late metals, and plane waves that fade out around 390 eV. r²SCAN's energies are single points at those structures, on a 5×4×4 mesh (interpolated from a coarser one) with that cutoff at 510 eV and a search for lower electronic and magnetic states, and are extrapolated from a smearing of 0.1 eV to none. PBEsol, RPBE and optB86b-vdW gave single points on the coarse mesh, with spin only where r²SCAN has moments and with those structures stretched to each one's own lattice, and take r²SCAN's correction for the mesh. Tantalum has 13 valence electrons.", "search": "The potential found 25 forms and tried 118 paths between them. r²SCAN then made 21 relaxations, screened the saddles that could matter by single points, and made 10 climbing-image elastic bands, from bent starts. No saddle's vibrations were calculated. The search allows one vacancy, within 6.1 Å of the guest, and at most one host atom on a wrong site, so it leaves out clusters of vacancies. This is diffusion through the perfect lattice, while in a real film grain boundaries are often much faster.", "definitions": "The migration barrier is the highest saddle of the lowest path found on which the guest can travel without end, over the defect's lowest form. The pair has to travel as a whole, so the vacancy must also get round the guest, or leave it and come back. A binding energy is positive where the two attract. The activation energies are the highest saddle over the lone guest on its site, with and without the cost of making the vacancy, and hold at low temperature while few guests are paired. But where a vacancy costs less than the binding energy, most guests on these sites are paired in equilibrium, so the one with equilibrium vacancies counts from the pair, and equals the migration barrier. Clusters aren't allowed for. A guest that prefers another sort of site has to pay that difference too. A removed host atom goes to a reservoir at either of two limits. Each is where the host meets that pure element (body-centred cubic Ta; N₂ gas) or, if that comes first, where the other element's vacancies cost nothing. Each method has its own limits, which are named as in r²SCAN. These are outer bounds, which ignore antisites, the host's other compounds and any that the guest would form. A relaxation volume is by how much the defect would swell the crystal at a fixed shape (which the bulk modulus also assumes), and directions are on the conventional cell's three axes.", "known_errors": "Against measurements, the main method's activation energies with equilibrium vacancies, taken at a pure element's chemical potential or midway between the two and not at these records' narrower limits, were 51% off on average (2.25 eV, and at worst 101% too high, for Mo in MoSi₂) for 10 cases in TiC, ZrC, NbC, NiAl, MoSi₂, TiSi₂, CoSi₂ and TiN, and 9 were too high. That misses our mark for the values. The other functionals erred alike. The cell's size and the search's limits explain a part. The rest, which wasn't tested, is probably that real samples are off stoichiometry, and diffuse by clusters of defects or along boundaries. So diffusion in a real film may be many decades faster. The barrier wasn't checked apart from the other terms. In tests, a final mesh 1.6 times as dense moved 9 barriers by 0.01 eV on average (0.4% of their size, and 0.03 eV at most), and 21 vacancies' formation energies by 0.03 eV on average (1.4% of their size, and 0.13 eV at most). Cells of twice the size moved 14 barriers by 0.09 eV on average (3.0% of their size, and 0.39 eV at most), and 12 vacancies' formation energies by 0.07 eV on average (2.3% of their size, and 0.29 eV at most). VASP in our DFT code's place moved 7 barriers by 0.01 eV on average (0.3% of their size, and 0.02 eV at most), and 4 vacancies' formation energies by 0.01 eV on average (0.3% of their size, and 0.02 eV at most). The search can miss a lower path or form. Of 53 routes that a test searched again, twice as hard and with other potentials, 4 ended with a saddle or a resting form over 0.1 eV lower, and 2 with one that much higher, by up to 23% of the barrier. Binding energies are less sure in proportion. The denser mesh moved 7 of them by 0.03 eV on average (9% of their size, and 0.06 eV at most), and the larger cells moved 10 by 0.04 eV (10%, and 0.14 eV at most).", "host": {"name": "ε-TaN", "structure": "the hexagonal ε phase", "space_group": "P-62m (189)", "r²SCAN lattice constants, Å": [5.201, 5.201, 2.909], "r²SCAN bulk modulus, GPa": 324, "supercell": "270 sites, at least 14.55 Å from their images", "formation energy, eV per atom": {"r²SCAN": -1.35, "PBEsol": -1.34, "RPBE": -0.98, "optB86b-vdW": -1.34}, "r²SCAN mean Bader charges, e": {"Ta": 1.72, "N": -1.72}, "r²SCAN chemical potentials, in eV from the pure elements'": {"Ta-rich": {"Ta": 0.0, "N": -2.7}, "N-rich": {"Ta": -2.7, "N": 0.0}}}, "values": {"migration barrier, eV": {"r²SCAN": 4.5, "PBEsol": 4.95, "RPBE": 4.21, "optB86b-vdW": 4.67}, "vacancy's formation energy, eV": {"against pure Ta": {"r²SCAN": 2.78, "PBEsol": 2.95, "RPBE": 2.15, "optB86b-vdW": 2.82}, "Ta-rich": {"r²SCAN": 2.78, "PBEsol": 2.95, "RPBE": 2.15, "optB86b-vdW": 2.82}, "N-rich": {"r²SCAN": 0.08, "PBEsol": 0.26, "RPBE": 0.19, "optB86b-vdW": 0.14}}, "activation energy with equilibrium vacancies, eV": {"Ta-rich": {"r²SCAN": 7.19, "PBEsol": 7.68, "RPBE": 6.39, "optB86b-vdW": 7.32}, "N-rich": {"r²SCAN": 4.5, "PBEsol": 4.99, "RPBE": 4.42, "optB86b-vdW": 4.67}}, "binding energy of the lowest pair, eV": {"r²SCAN": 0.1, "PBEsol": 0.22, "RPBE": -0.03, "optB86b-vdW": 0.17}, "activation energy at a fixed concentration of vacancies, eV": {"r²SCAN": 4.41, "PBEsol": 4.73, "RPBE": 4.23, "optB86b-vdW": 4.51}, "the path's highest hop that moves the guest": {"in which": "the guest moves 2.18 Å", "its top over the lowest pair, eV": {"r²SCAN": 0.99, "PBEsol": 1.35, "RPBE": 0.74, "optB86b-vdW": 1.15}}, "directions": "That barrier is for travel within the (0 0 1) plane or any equivalent. A vacancy that goes further than 6.1 Å from the guest wasn't tried, and might open more directions at that barrier.", "migration barrier in all three dimensions (an upper bound), eV": {"r²SCAN": 4.97, "PBEsol": 5.47, "RPBE": 4.48, "optB86b-vdW": 5.18}, "agreement": "r²SCAN, PBEsol, RPBE and optB86b-vdW put the migration barrier from 4.21 to 4.95 eV, a spread of 16% of r²SCAN's value."}, "rates": {"about": "Each is log₁₀ of a rate in s⁻¹, as ν exp(−E/kT) with that functional's energy. ν is 3.4 THz, the frequency in a sine-shaped well of the limiting hop's r²SCAN height, length and mass. That leaves out the entropy and the number of equivalent hops, which can add two or more decades, and an error of 0.1 eV is 0.75 decades at 400 °C.", "one pair's passages over the highest saddle": {"100 °C": {"r²SCAN": -48.3, "PBEsol": -54.4, "RPBE": -44.3, "optB86b-vdW": -50.6}, "400 °C": {"r²SCAN": -21.2, "PBEsol": -24.6, "RPBE": -19.0, "optB86b-vdW": -22.5}, "800 °C": {"r²SCAN": -8.6, "PBEsol": -10.7, "RPBE": -7.2, "optB86b-vdW": -9.4}}}, "the lowest form, in r²SCAN": {"form": "The guest lies off the sites, 1.45 Å from the nearest. Empty sites: Ta (1.5 Å from the guest), Ta (1.5 Å from the guest).", "guest's nearest atoms' distances, Å": {"N": [2.5, 2.5, 2.5, 2.5, 2.5, 2.51], "Ta": [3.03, 3.03, 3.03, 3.03, 3.03, 3.03]}, "guest's Bader charge, e": 0.86, "guest's Bader volume, Å³": 15.1, "guest's moment, μB": 0.0, "relaxation volume, Å³": -3.1, "atoms around the guest (x y z from it, Å)": "N 2.05 0.00 -1.42; N 2.05 0.00 1.42; N -1.03 -1.78 -1.42; N -1.03 1.78 -1.42; N -1.03 -1.78 1.43; N -1.03 1.78 1.43; Ta 2.63 -1.49 0.00; Ta 2.63 1.49 0.00; Ta -0.03 -3.03 0.00; Ta -0.03 3.03 0.00; Ta -2.61 -1.54 0.00; Ta -2.61 1.54 0.00; N 1.57 -2.73 -1.45; N 1.57 2.73 -1.45; N 1.57 -2.73 1.45; N 1.57 2.73 1.45; N -3.16 0.00 -1.45; N -3.16 0.00 1.45"}, "the highest saddle, in r²SCAN": {"on a hop in which": "an atom of Ta moves 2.86 Å", "that atom's nearest atoms' distances, Å": {"N": [1.92, 1.92, 2.47, 2.47]}, "guest's nearest atoms' distances, Å": {"N": [2.26, 2.26, 2.28, 2.28, 2.29, 2.29], "Ta": [2.92, 2.92]}, "guest's Bader charge, e": 1.07, "guest's Bader volume, Å³": 11.8, "guest's moment, μB": 0.0, "relaxation volume, Å³": 4.7, "atoms around the guest (x y z from it, Å)": "N -0.52 -1.56 1.55; N -0.52 -1.56 -1.55; N 1.62 0.41 1.55; N 1.62 0.41 -1.55; N -1.05 1.32 1.55; N -1.05 1.32 -1.55; Ta 0.02 0.04 2.92; Ta 0.02 0.04 -2.92; Ta -2.57 1.52 0.00; Ta 0.11 -3.00 0.00; Ta 2.62 1.54 0.00; Ta 2.57 -1.36 -1.50; Ta 2.57 -1.36 1.50; Ta -2.55 -1.50 1.46; Ta -2.55 -1.50 -1.46; Ta 0.03 3.03 1.46; Ta 0.03 3.03 -1.46"}, "path": {"about": "Energies here are r²SCAN's with the quicker settings, over form A, which is the lowest with the final ones. These hops can be repeated without end, and each round advances the guest by 2.6 Å along [1 1 0] on average.", "forms": {"A": {"energy, eV": 0.0, "form": "The guest lies off the sites, 1.45 Å from the nearest. Empty sites: Ta (1.5 Å from the guest), Ta (1.5 Å from the guest)."}, "B": {"energy, eV": 0.75, "form": "The guest is on a site of Ta, 0.41 Å from its centre. Empty site: Ta (2.6 Å from the guest)."}, "C": {"energy, eV": 0.9, "form": "The guest is on a site of Ta, 0.02 Å from its centre. Empty site: Ta (5.2 Å from the guest)."}, "D": {"energy, eV": 0.78, "form": "The guest is on a site of Ta, 0.02 Å from its centre. Empty site: Ta (6.0 Å from the guest)."}, "E": {"energy, eV": 0.86, "form": "The guest is on a site of Ta, 0.05 Å from its centre. Empty site: Ta (5.2 Å from the guest)."}}, "hops": [{"from": "B", "to": "C", "in which": "an atom of Ta moves 2.84 Å", "top, eV": 4.18}, {"from": "C", "to": "D", "in which": "an atom of Ta moves 2.86 Å", "top, eV": 4.34}, {"from": "D", "to": "E", "in which": "an atom of Ta moves 2.84 Å", "top, eV": 4.27}, {"from": "E", "to": "B", "in which": "an atom of Ta moves 2.84 Å", "top, eV": 4.02}, {"from": "B", "to": "B", "in which": "the guest moves 2.18 Å", "top, eV": 0.85}]}, "run_times": ["r²SCAN relaxation of the perfect supercell, in our DFT code (270 atoms): 568 s on 16 vCPUs (AMD EPYC).", "r²SCAN single points at the full cutoff, on the fine mesh with a search for lower electronic states, and on the coarse mesh, in our DFT code, 2 runs (269 to 270 atoms): 63 to 91 s each on one H200.", "single points in PBEsol, RPBE, optB86b-vdW, in our DFT code, 2 runs (269 to 270 atoms): 1,193 to 1,600 s each on 8 vCPUs (AMD EPYC, Intel Xeon).", "relaxations of a reference crystal or molecule in each functional, in our DFT code, 8 runs (1 to 6 atoms): 5 to 84 s each on 8 vCPUs (AMD EPYC, Intel Xeon).", "a search for forms and paths with the learned potential PET-OMat-S 1.0, which only proposes structures (269 atoms): 5,438 s on 8 vCPUs (AMD EPYC).", "a stretch of the search for the lowest path, which is many r²SCAN relaxations and elastic bands, in our DFT code (269 atoms): 1,219 s on one H100.", "r²SCAN single points at the full cutoff, on the fine mesh with a search for lower electronic states, and on the coarse mesh, in our DFT code, 7 runs (269 to 270 atoms): 79 to 145 s each on one H100.", "single points in PBEsol, RPBE, optB86b-vdW, in our DFT code, 2 runs (269 to 270 atoms): 27 to 156 s each on one H100.", "a search for single sites' forms with the learned potential PET-OMat-S 1.0, which only proposes structures, 2 runs (269 to 270 atoms): 324 to 2,452 s each on 4 vCPUs (AMD EPYC, Intel Xeon).", "r²SCAN relaxations of one site, in our DFT code, 2 runs (269 to 270 atoms): 1,576 to 1,953 s each on 8 vCPUs (AMD EPYC, AMD EPYC 9755)."]}